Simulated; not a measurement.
{"formula": "ReNClF5", "space_group": "P2_1/m", "property": "orbital make-up of the electronic states", "method": {"name": "r²SCAN+rVV10, with Löwdin's projections of the states", "program": "our DFT code", "known_error": "In our tests on 61 crystals, our DFT code and VASP agreed within 0.05 eV on a centre and 1 point on a share nine times in ten, but another choice of orbitals often changes a share by 10 to 60% of itself, and typically moves a centre by 0.1 eV, or by 0.3 for an early metal's d and 0.7 for a metal's p."}, "notes": ["Our DFT code projects the states on free atoms' orbitals, made orthogonal by Löwdin's method, and our own script averages over energy, so counts and shares are approximate.", "A shell's centre is the mean energy of the middle 80% of its filled states, over all its element's atoms, and its marks are the means around their 10% and 90% points. Its count includes its share of the bonds, so a formally empty shell has one too.", "What a shell has below the lowest energy that is counted, as in the 2s bands of N, O and F, is left out, so its count can be short.", "Energies are from the valence-band top, and states are counted down to −12 eV. A shell may have gaps between its marks, so its centre is a mean and needn't be a level. Weight in a distant band can pull a mark far out, and the centre too.", "The shares of the highest filled and the lowest empty state are means over any states that are degenerate with them. Those within 0.3 eV can differ, since a flatter band nearby can outweigh that state.", "The rest of the states lies in shells that aren't named, such as most elements' outer s, or in no orbital, as between the atoms. Most metals' empty p shells aren't projected on, so their neighbours' counts and shares take in part of that weight.", "These states are calculated without spin–orbit coupling, which would split Re 5d.", "The remaining notes are on the crystal's structure and ground state.", "In a crystal of molecules, the gap in r²SCAN+rVV10 was typically 35 to 45% narrower than by G₀W₀ in our tests."], "structure": {"cell": {"a": 4.702, "b": 8.217, "c": 6.345, "beta": 92}, "sites": [["Re", "2e", 0.0199, 0.25, 0.3117], ["N", "2e", 0.2291, 0.25, 0.5408], ["Cl", "2e", 0.4116, 0.25, 0.7526], ["F", "2e", 0.7815, 0.25, 0.0614], ["F", "4f", 0.2336, 0.5935, 0.5954], ["F", "4f", 0.2187, 0.0892, 0.1765]], "relaxed_in": "r²SCAN+rVV10", "starting_structure": "a calculated one from the Materials Project"}, "values": {"filled_shells": {"Re 5d": {"electrons_per_atom": 3.8, "centre_eV": -5.12, "lower_mark_eV": -6.8, "upper_mark_eV": -0.3}, "N 2p": {"electrons_per_atom": 3.3, "centre_eV": -4.0, "lower_mark_eV": -7.0, "upper_mark_eV": -0.2}, "Cl 3p": {"electrons_per_atom": 4.4, "centre_eV": -2.81, "lower_mark_eV": -6.8, "upper_mark_eV": -0.2}, "F 2p": {"electrons_per_atom": 5.5, "centre_eV": -3.52, "lower_mark_eV": -6.0, "upper_mark_eV": -1.8}}, "shares_within_0.3_eV_of_the_valence_band_top_percent": {"Cl 3p": 39, "F 2p": 24, "N 2p": 18, "Re 5d": 17, "the rest": 1}, "shares_within_0.3_eV_of_the_conduction_band_bottom_percent": {"Re 5d": 63, "F 2p": 34, "the rest": 3}, "shares_of_the_highest_filled_state_percent": {"Cl 3p": 39, "F 2p": 25, "N 2p": 18, "Re 5d": 17, "the rest": 1}, "shares_of_the_lowest_empty_state_percent": {"Re 5d": 64, "F 2p": 34, "the rest": 2}}, "ground_state": {"method": "r²SCAN+rVV10", "program": "our DFT code", "energy_above_hull_meV_per_atom": 110, "magnetic_order": "none"}, "run_times": {"this_property": ["Our DFT code, r²SCAN+rVV10 single point with density of states (16 atoms, 72 k-points, 756-point k-mesh for the density of states): 33 s on 16 vCPUs (Intel Xeon)."]}}